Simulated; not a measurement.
{"material": "amorphous Ge₂₃Te₆₀Se₁₇", "family": "infrared chalcogenide glasses", "design": {"base": "Te", "second": "Ge", "second_percent": 23, "third": "Se", "third_percent": 17, "fourth": null, "fourth_percent": 0}, "nominal_atomic_percent": {"Ge": 23.0, "Se": 17.0, "Te": 60.0}, "method": "One cell of this glass, which learned potentials quenched from the melt and DFT then relaxed. One cell's values scatter about the glass's. The melts were cooled under a load, which was chosen to bring six trial glasses near their measured densities. So fast a quench leaves more disorder than a real glass has, and the composition may really crystallise or unmix. VASP then calculated the cells in r²SCAN+rVV10 at one k-point, without spin. A cell counts as relaxed if no force is over 0.15 eV/Å. A learned potential proposes how the ions follow a strain or a field, and directions in which it slides are pinned. That can leave one cell's modulus a fifth too high. The moduli are Voigt's averages, an upper bound. Neighbours are counted within 0.4 Å of the sum of their covalent radii but not across four-membered rings, and their means are over the atoms. The mean bond length averages each kind of bond's median. The formation energy is from the elements' crystals and molecules, whose runs had their own cutoff and k-meshes, with no correction. The electrons' responses are plain r²SCAN's. The spectrum is of independent electrons on a finer mesh, with the empty bands raised by HSE06's shift. Tauc's line is fitted where α is 100,000 to 400,000 per cm. The index is at 1550 nm, from that spectrum alone. The index leaves out the defects' absorption, below the Tauc gap or under 0.25 eV in r²SCAN. A nearly gapless cell's index can be a fifth from the others'.", "check_against_measurements": {"summary": "Against measurements on chalcogenide films and glasses, this method's mean error, and its root-mean-square error in a change, were: density 3% low and 4% (32 cases, and 1 with no value); Young's modulus 14% low and 20% (32 cases); index 7% high and 11% (18 cases); dielectric constant κ 4% high and 24% (8 cases, and 2 with no value); Tauc gap 22% low and 29% (27 cases). Over amorphous materials of all sorts, they were 1% high and 2% for 50 bond lengths, and 1% high and 13% for 53 coordination numbers. Between like materials the Tauc gap did no better than predicting no change. There were too few cases to judge dielectric constant κ. No formation energy or thermal conductivity was compared.", "properties": {"density": {"bar": "met", "least_change_taken_as_resolved": "10%"}, "Young's modulus": {"bar": "missed, with an error in a change of 20%, against a bar of 13% and 44% for predicting no change", "least_change_taken_as_resolved": "22%"}, "refractive index": {"bar": "missed, with an error in a change of 11%, against a bar of 3.5% and 22% for predicting no change", "least_change_taken_as_resolved": "13%"}, "mean bond length": {"bar": "missed, with an error in a change of 2.7% among films, against a bar of 2% and 22% for predicting no change", "least_change_taken_as_resolved": "4%"}, "mean coordination number": {"bar": "missed, with an error in a change of 13% (15% among films), against a bar of 10% and 69% for predicting no change", "least_change_taken_as_resolved": "17%"}}, "failed": {"Tauc gap, between like materials": "an error in a change of 29%, against a bar of 9% and 24% for predicting no change"}}, "atoms_in_the_cell": {"Ge": 23, "Se": 17, "Te": 60}, "density_g_per_cm3": 5.173, "youngs_modulus_gpa": 18.64, "mean_coordination": 2.56, "mean_bond_length_angstrom": 2.63, "formation_energy_ev_per_atom": 0.013, "refractive_index": 4.079, "tauc_gap_ev": 0.819, "bulk_modulus_gpa": 14.388, "shear_modulus_gpa": 7.258, "hse06_gap_between_levels_at_gamma_ev": 0.361, "failures": ["It gave no response to a field. Its gap in r²SCAN is under 0.25 eV, which is too narrow for a finite field."], "structure_from_the_learned_potential": {"cubic_cell_side_angstrom": 14.989, "positions_angstrom": {"Ge": [[14.044, 12.698, 9.47], [3.029, 10.397, 7.52], [2.017, 4.241, 2.76], [9.727, 3.41, 8.257], [12.264, 14.488, 1.804], [7.341, 0.962, 7.214], [9.827, 14.355, 14.592], [4.852, 1.018, 13.018], [9.418, 10.919, 1.467], [6.865, 8.865, 0.368], [13.417, 13.247, 5.089], [8.945, 2.646, 4.478], [2.169, 14.045, 9.323], [3.019, 11.759, 12.016], [2.347, 13.17, 13.97], [4.2, 0.585, 6.835], [14.32, 11.135, 12.742], [12.091, 4.463, 5.927], [5.047, 2.52, 3.527], [3.107, 7.566, 9.448], [4.019, 7.145, 3.904], [3.636, 3.788, 10.929], [7.342, 8.707, 4.124]], "Se": [[2.511, 1.196, 8.362], [11.937, 2.846, 7.694], [5.625, 2.501, 6.609], [11.454, 13.963, 3.949], [5.915, 14.118, 7.752], [0.396, 14.384, 10.782], [10.694, 1.1, 0.993], [3.526, 12.443, 0.937], [5.096, 1.906, 10.812], [0.031, 12.747, 14.379], [2.887, 5.243, 4.764], [2.569, 0.561, 13.681], [8.889, 0.475, 5.509], [4.138, 13.152, 10.425], [8.507, 1.58, 9.187], [14.068, 0.018, 6.578], [3.268, 2.574, 1.689]], "Te": [[8.372, 11.566, 9.348], [14.898, 3.113, 3.841], [5.807, 3.071, 14.452], [13.632, 8.981, 14.037], [14.764, 0.347, 1.744], [4.58, 9.894, 13.01], [9.378, 9.684, 5.505], [12.311, 9.9, 9.782], [9.039, 9.872, 14.066], [4.77, 9.585, 9.356], [5.355, 14.846, 3.268], [12.657, 5.065, 13.263], [7.802, 11.693, 6.552], [13.602, 9.166, 5.35], [14.129, 2.691, 0.358], [1.402, 12.502, 7.372], [10.496, 5.005, 0.112], [1.618, 6.017, 0.909], [3.947, 5.201, 8.688], [7.902, 3.754, 12.58], [0.123, 5.429, 10.973], [4.323, 10.884, 5.294], [12.366, 6.765, 1.451], [13.625, 1.2, 13.028], [6.177, 13.732, 12.992], [1.041, 10.555, 10.841], [7.891, 6.959, 2.224], [7.422, 13.755, 0.464], [12.449, 7.682, 11.859], [8.467, 6.34, 13.464], [1.51, 8.239, 7.505], [13.332, 10.606, 2.768], [7.54, 2.903, 2.335], [8.276, 4.454, 6.284], [13.054, 7.555, 7.837], [9.655, 14.975, 12.078], [1.2, 2.917, 11.268], [14.55, 5.218, 5.665], [5.077, 6.426, 1.638], [11.238, 2.276, 12.21], [12.185, 12.198, 11.58], [11.345, 3.283, 3.719], [12.205, 14.366, 8.209], [10.726, 6.553, 6.671], [3.123, 9.976, 0.403], [6.817, 7.674, 11.102], [9.807, 5.143, 10.212], [11.618, 12.481, 0.192], [12.453, 11.399, 6.666], [4.068, 5.235, 13.071], [3.031, 14.832, 4.677], [0.347, 12.491, 3.517], [5.804, 7.416, 5.76], [9.302, 9.123, 10.003], [6.548, 10.616, 2.55], [2.486, 9.369, 3.846], [7.086, 5.583, 9.359], [0.154, 8.008, 2.196], [10.768, 8.738, 2.701], [2.162, 7.2, 11.964]]}}, "structure_relaxed_by_dft": {"cubic_cell_side_angstrom": 15.073, "positions_angstrom": {"Ge": [[14.079, 12.787, 9.535], [3.178, 10.501, 7.536], [1.942, 4.233, 2.92], [9.723, 3.346, 8.339], [12.375, 14.579, 1.843], [7.29, 0.973, 7.206], [9.906, 14.47, 14.676], [4.878, 0.925, 13.004], [9.5, 10.98, 1.573], [6.918, 8.914, 0.318], [13.466, 13.389, 5.197], [8.99, 2.714, 4.535], [2.119, 14.106, 9.339], [2.968, 11.86, 12.029], [2.32, 13.22, 14.021], [4.149, 0.591, 6.79], [14.371, 11.185, 12.799], [12.178, 4.427, 6.064], [5.004, 2.517, 3.483], [3.382, 7.743, 9.556], [4.159, 7.04, 3.999], [3.774, 3.786, 10.938], [7.355, 8.863, 4.098]], "Se": [[2.427, 1.151, 8.317], [11.941, 2.756, 7.788], [5.586, 2.527, 6.599], [11.565, 14.256, 4.04], [5.858, 14.191, 7.683], [0.353, 14.498, 10.818], [10.859, 1.128, 0.956], [3.464, 12.421, 0.917], [5.063, 1.788, 10.771], [15.057, 12.82, 14.414], [2.962, 5.168, 4.884], [2.634, 0.536, 13.813], [8.872, 0.515, 5.512], [4.1, 13.265, 10.447], [8.487, 1.497, 9.214], [14.129, 15.041, 6.811], [3.238, 2.793, 1.624]], "Te": [[8.577, 11.768, 9.137], [15.031, 2.968, 4.065], [5.963, 2.912, 14.36], [13.646, 9.12, 14.199], [14.894, 0.322, 1.745], [4.593, 10.01, 12.986], [9.451, 9.784, 5.412], [12.455, 9.866, 9.84], [9.069, 10.101, 14.217], [5.059, 9.74, 9.304], [5.274, 14.921, 3.158], [12.496, 5.139, 13.501], [7.769, 11.772, 6.445], [13.674, 9.315, 5.495], [14.254, 2.658, 0.347], [1.454, 12.489, 7.406], [10.394, 4.894, 0.291], [1.219, 5.972, 1.125], [4.117, 5.334, 8.741], [8.042, 3.653, 12.308], [0.436, 5.69, 10.78], [4.169, 10.946, 5.126], [12.54, 6.768, 1.49], [13.895, 1.406, 12.974], [6.225, 13.741, 13.117], [0.995, 10.593, 10.9], [8.054, 7.07, 2.266], [7.443, 14.139, 0.465], [12.268, 7.693, 12.22], [8.464, 6.01, 13.66], [1.722, 8.302, 7.624], [13.331, 10.798, 2.864], [7.588, 3.041, 2.43], [8.339, 4.487, 6.385], [13.269, 7.59, 7.857], [9.766, 15.004, 12.132], [1.267, 3.108, 11.135], [14.696, 5.048, 5.937], [5.32, 6.349, 1.776], [11.354, 2.203, 12.277], [12.234, 12.191, 11.578], [11.405, 3.356, 3.804], [12.131, 14.37, 8.266], [10.871, 6.566, 6.832], [3.047, 10.004, 0.208], [6.922, 7.817, 11.131], [9.842, 5.119, 10.261], [11.637, 12.538, 0.285], [12.295, 11.492, 6.682], [4.251, 5.08, 13.182], [2.964, 14.997, 4.609], [0.307, 12.585, 3.615], [5.92, 7.544, 5.819], [9.304, 9.302, 10.013], [6.48, 10.677, 2.439], [2.539, 9.166, 3.872], [7.085, 5.749, 9.314], [14.9, 7.986, 2.516], [10.873, 8.735, 2.704], [2.441, 7.259, 12.049]]}}, "run_times": ["melt and quench on a learned NEP in LAMMPS, and an anneal on PET-MAD-S 1.6, 6 runs (100 atoms): 1,023 to 1,561 s each on 4 vCPUs (AMD EPYC).", "r²SCAN+rVV10 relaxation in VASP, 6 runs (100 atoms): 924 to 3,063 s each on 16 vCPUs (AMD EPYC, Intel Xeon).", "r²SCAN response to a field in VASP, 2 runs (100 atoms): 3,524 to 11,043 s each on 16 vCPUs (AMD EPYC).", "r²SCAN+rVV10 force constants in VASP, 2 runs (100 atoms): 782 to 824 s each on 16 vCPUs (AMD EPYC).", "r²SCAN+rVV10 elastic constants in VASP, 6 runs (100 atoms): 967 to 1,757 s each on 16 vCPUs (AMD EPYC, Intel Xeon).", "HSE06 levels in VASP, 4 runs (100 atoms): 238 to 324 s each on 16 vCPUs (AMD EPYC).", "r²SCAN optical spectrum in VASP, 4 runs (100 atoms): 603 to 1,152 s each on 16 vCPUs (AMD EPYC).", "r²SCAN response to a field in VASP, with no result, 2 runs: 134 to 8,214 s each on 16 vCPUs (AMD EPYC)."]}